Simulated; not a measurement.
{"molecule": "BBr3", "what": "The cross section and rate for the ionisation of boron tribromide by electrons, with its polarisability, in the gas", "formula": "BBr3", "about": "Each species is calculated as one molecule in vacuum, in its lowest form found. Molecules are chosen to fill series, and some have never been made.", "series": ["The ions of MBr3, in the gas", "The ions of BBr2X, in the gas", "The ions of BX3, in the gas", "The ions of BH₃₋ₙBrₙ, in the gas", "The ions of BMe₃₋ₙBrₙ, in the gas", "The ions of BF₃₋ₙBrₙ, in the gas", "The ions of BCl₃₋ₙBrₙ, in the gas", "The ions of BBrₙ, in the gas", "The ions of BBr₃₋ₙIₙ, in the gas", "The ions of BBr₃₋ₙ(SH)ₙ, in the gas"], "method": {"structure": "The lowest form found of the neutral, a singlet, from starts that the learned potential OrbMol-v2 proposed. It was relaxed in ωB97X-D3(BJ), in PySCF.", "cross_section": "The binary-encounter-Bethe (BEB) model of Kim and Rudd (Phys. Rev. A 50, 3954), a formula with no fitted constant, on the binding and kinetic energies of Hartree–Fock orbitals from PySCF 2.15.1. Those are in def2-TZVP. The level with the largest share (94%) of the orbital that ωB97X-D3(BJ)'s ion lacks is moved to ωB97M-V's vertical ionisation energy, as is any that lies above that, and the others keep Hartree–Fock's energies, which are often too deep. The rates depend strongly on those levels, so they're rougher than the peak. It's the total over all the ions that a collision gives, but leaves out excitation followed by autoionisation. Orbitals of like energies are listed together. Atoms beyond Ne have that basis uncontracted, and SBKJC core potentials, after Huo and Kim (Chem. Phys. Lett. 319, 576). Ionisation from those cores is left out.", "on_G₀W₀'s_levels": "The same sum, on ωB97X-D3(BJ)'s orbitals in that basis, with their binding energies from PySCF's G₀W₀ (density-fitted, by analytic continuation), and with no level moved. Each estimates a band of the photoelectron spectrum, without spin–orbit coupling, though beyond about 20 eV a real band often breaks up into satellites. Levels that DFT puts deeper than 40 eV only keep DFT's energies, and are marked so. A level's make-up is Löwdin's, in the free atoms' orbitals.", "dipole_and_polarisability": "ωB97M-V without its VV10 term, in PySCF, with all electrons in x2c-TZVPPall and diffuse functions. The polarisability is the electronic part alone, from the dipole in small static fields."}, "checks_against_measurements": ["On 13 measured peak cross sections of main-group molecules (etchants, CO2 and halides of Si, Ga, Ge and Sn), BEB on Hartree–Fock's levels is off by a mean of 1.54 Å² (20.6%), and it misses the limits that were set beforehand (20% in values, 50% in their differences, and 85% of those with the right sign). Its mean signed error is -9.8%, and its largest is 3.71 Å². Its differences between related molecules are 38% off, and 10 of the 11 that are clearly not zero have the right sign. On those 13, BEB on G₀W₀'s levels is off by 22.7%, and misses the limits too. On 7 more (alcohols, oxides of nitrogen and C2H2), which are too few to judge, the two are off by 12.5% and 20.6%, or 16.1% and 19.5% with a rough value for SiMe4.", "The rates, and the cross sections away from the peak, aren't checked.", "On 240 measured photoelectron bands up to 20 eV, of 50 small closed-shell molecules with no metal (matched in order), G₀W₀ is off by a mean of 0.24 eV (1.6%) and at most 1.0 eV, which passes the limit of 3% that was set beforehand. On 58 measured first bands of closed shells, many with heavy atoms, G₀W₀ is off by a mean of 0.15 eV (1.3%) and at most 0.5 eV, which passes the limit of 3% that was set beforehand. Radicals' aren't checked.", "On 16 measured polarisabilities (of hydrides, halides, three metallocenes and OsO4), ωB97M-V is off by a mean of 0.31 Å³ (3.6%), which passes the limit of 6% that was set beforehand, as do its trends. Its mean signed error is -2.2%, and its largest is 0.93 Å³. Its differences between related molecules are 11% off, and 23 of the 23 that are clearly not zero have the right sign."], "vertical_ionisation_energy_eV": {"ωB97M-V": 10.58, "PBE0-D3(BJ)": 10.21, "r²SCAN-D4": 10.01, "B2GP-PLYP-D3(BJ)": 10.41, "CCSD(T)": 10.61}, "Hartree–Fock_orbitals_[binding_eV,kinetic_eV,electrons]": [[11.1, 20.2, 2, "moved to the ionisation energy"], [11.9, 18.9, 8], [13.7, 15.9, 2], [15.2, 19.6, 4], [18.3, 23.7, 2], [28.7, 14.1, 4], [30.3, 14.3, 2], [211.4, 297.0, 2]], "BEB_cross_section_Å²": {"12 eV": 0.254, "15 eV": 2.15, "20 eV": 5.56, "30 eV": 9.68, "50 eV": 12.6, "70 eV": 12.9, "100 eV": 12.1, "200 eV": 9.12, "500 eV": 5.12, "1000 eV": 3.05}, "its_peak": {"eV": 64, "Å²": 12.9}, "BEB_rate_coefficient_for_Maxwellian_electrons_m³_per_s": {"kT = 2 eV": {"value": 2.9e-16, "with_the_methods'_highest_and_lowest_ionisation_energies": [2.9e-16, 3.4e-16]}, "kT = 3 eV": {"value": 2.7e-15, "with_the_methods'_highest_and_lowest_ionisation_energies": [2.7e-15, 3e-15]}, "kT = 5 eV": {"value": 1.9e-14, "with_the_methods'_highest_and_lowest_ionisation_energies": [1.9e-14, 2e-14]}, "kT = 10 eV": {"value": 9.7e-14, "with_the_methods'_highest_and_lowest_ionisation_energies": [9.7e-14, 1e-13]}}, "on_G₀W₀'s_levels": {"G₀W₀_levels_[binding_eV,kinetic_eV,electrons,make-up]": [[10.6, 20.4, 2, "100% Br 4p"], [11.4, 19.1, 8, "100% Br 4p"], [13.1, 16.1, 2, "70% Br 4p, 27% B 2p"], [14.3, 19.8, 4, "72% Br 4p"], [16.9, 24.5, 2, "57% Br 4p, 23% B 2s"], [24.6, 14.4, 4, "79% Br 4s, 20% B 2p"], [26.0, 14.6, 2, "75% Br 4s, 21% B 2s"], [190.5, 296.6, 2, "100% B 1s", "DFT's"]], "BEB_cross_section_Å²": {"12 eV": 0.513, "15 eV": 2.73, "20 eV": 6.43, "30 eV": 10.9, "50 eV": 13.9, "70 eV": 14.1, "100 eV": 13.2, "200 eV": 9.85, "500 eV": 5.5, "1000 eV": 3.27}, "its_peak": {"eV": 62, "Å²": 14.2}, "BEB_rate_coefficient_for_Maxwellian_electrons_m³_per_s": {"kT = 2 eV": 3.8e-16, "kT = 3 eV": 3.3e-15, "kT = 5 eV": 2.2e-14, "kT = 10 eV": 1.1e-13}, "agreement": "Its first level, at 10.62 eV, is within 1% of ωB97M-V's vertical ionisation energy without its spin–orbit shift. Its peak is 10% above that on Hartree–Fock's levels, and its rate at kT = 3 eV is 22% above theirs."}, "in_ωB97M-V": {"dipole_moment_D": 0.0, "mean_polarisability_Å³": 11.6}, "atoms_in_ωB97X-D3(BJ)_Å": "B 0.000 0.000 0.000; Br 0.044 -1.891 -0.015; Br -1.155 0.908 1.192; Br 1.110 0.981 -1.177", "run_times": ["ωB97X-D3(BJ) relaxations of a neutral species, with its vibrations, and its single points in four functionals and with spin–orbit coupling, and its ions at that structure, its Hartree–Fock orbitals and its dipole in small fields, in PySCF (4 atoms): 256 s on 4 vCPUs (AMD EPYC).", "ωB97X-D3(BJ) single points of a neutral and its cation, with the neutral's Hartree–Fock orbitals and G0W0 levels, in PySCF (4 atoms): 68 s on 4 vCPUs (AMD EPYC)."]}